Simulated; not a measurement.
{"material": "Ce(111) on Ta₂C(01−12) (anti-CdI₂ structure)", "family": "metal films on conducting carbides and nitrides", "design": {"metal": "Ce(111)", "substrate": "Ta2C(01-12)"}, "interface": "Ce(111) on Ta₂C(01−12) (anti-CdI₂ structure)", "metal_structure": "fcc", "model": "A clean film on a clean face, at 0 K. It is strained to a common cell with at least six of its atoms to a layer, and never to a smaller one or a multiple of that, even where the two lattices match, so it usually meets the face at many different sites. The work of adhesion is the work to part them, or twice the metal's surface energy if that is less. The contact angle follows from it by the Young–Dupré equation.", "method": "r²SCAN+rVV10 with PAW at 450 eV, in the DFT code. The learned potential PET-MAD searched for the face's reconstruction and the film's placing, and DFT relaxed the lowest that it found, with the ceramic's lower half held and the film's outer layers rigid. There is no dipole correction. Each material's crystal and surface energy, and an insulator's band edges, were calculated once beforehand, and aren't among this design's timed runs.", "check_against_measurements": {"summary": "The work of adhesion was compared with published wetting, mostly read at second hand (Samsonov 1980, Xiao 1996, Nicholas 1998, Frage 2002, and others). Nearly all is of liquid drops, whose works were divided by 0.78, the median ratio of the liquids' measured tensions to the calculated surface energies. Only six pairs on these crystals were scored, too few for a verdict. Changes between Ag, Cu, Co and Ni on TiN were 0.89 J/m² off, against 1.68 for predicting none. The one change of substrate was 2.7 J/m² off, against a single doubtful angle for Co on ZrN, so the least change is supported only for a change of metal. On TiN and TiC, Ag, Cu, Co and Sn came out 0.5 to 1.2 J/m² too high. Pairs that reacted in the laboratory or were disputed were left out, though some are allowed here, such as Co on TiC. The angle was not scored, and the height is unchecked. Those six are all on the rock salt structure. Two that were found later, Cu on Mo₂C and Ag on Ti₂SnC, were missed by 0.1 and 0.2 J/m². The second was calculated to wet fully, so its value is just twice silver's surface energy. The other structures are unchecked, as are films of Sb, Bi and compounds.", "properties": {"work of adhesion": {"bar": "missed, with an error in a change of 1.30 J/m² where at most 0.45 was allowed, on 4 independent changes where 8 were needed", "least_change_taken_as_resolved": "1.5 J/m²"}}}, "caution": "Some of these results are doubtful; see the notes after them.", "work_of_adhesion_J_per_m2": 2.87, "work_to_part_J_per_m2": 3.27, "work_to_part_before_sides_relax_J_per_m2": 4.01, "work_to_part_by_PET_MAD_J_per_m2": 3.24, "given_back_as_sides_relax_J_per_m2": {"film": 0.64, "ceramic": 0.1}, "contact_angle_degrees": 0, "metal_surface_energy_J_per_m2": 1.44, "ceramic_surface_energy_mean_of_both_faces_J_per_m2": 3.46, "first_layer_above_highest_ceramic_atom_angstrom": 2.11, "first_layer_to_nearest_ceramic_atom": {"Ce–Ta": {"least_angstrom": 3.04, "mean_angstrom": 3.19, "film_atoms": 12, "film_atoms_near_the_least": 12, "near_means_within_angstrom": 0.35}, "Ce–C": {"least_angstrom": 2.55, "mean_angstrom": 3.34, "film_atoms": 12, "film_atoms_near_the_least": 5, "near_means_within_angstrom": 0.35}}, "in_the_top_angstrom_of_a_cell_of_the_bare_face": "2 Ta and 1 C", "area_angstrom2": 113.2, "film_principal_strains": [0.0503, -0.0287], "angle_as_laid_between_film_shortest_in_plane_bond_and_face_shortest_repeat_degrees": 10.3, "k_mesh": [3, 2, 1], "crystals": ["Ta₂C is indexed in P-3m1, with a = 3.103 Å, c = 4.933 Å, as DFT relaxed it. It started from the Crystallography Open Database's entry 8101059, which PET-MAD relaxed first."], "structure_relaxed_by_PET_MAD": {"cell_angstrom": [[-6.206, 7.295, 0.0], [-9.308, -7.295, 0.0], [0.0, 0.0, 28.932]], "elements": ["Ta", "Ta", "Ta", "Ta", "Ta", "C", "C", "C", "C", "C", "Ta", "Ta", "Ta", "Ta", "Ta", "Ta", "Ta", "Ta", "Ta", "Ta", "C", "C", "C", "C", "C", "Ta", "Ta", "Ta", "Ta", "Ta", "Ta", "Ta", "Ta", "Ta", "Ta", "C", "C", "C", "C", "C", "Ta", "Ta", "Ta", "Ta", "Ta", "Ta", "Ta", "Ta", "Ta", "Ta", "C", "C", "C", "C", "C", "Ta", "Ta", "Ta", "Ta", "Ta", "Ta", "Ta", "Ta", "Ta", "Ta", "C", "C", "C", "C", "C", "Ta", "Ta", "Ta", "Ta", "Ta", "Ce", "Ce", "Ce", "Ce", "Ce", "Ce", "Ce", "Ce", "Ce", "Ce", "Ce", "Ce", "Ce", "Ce", "Ce", "Ce", "Ce", "Ce", "Ce", "Ce", "Ce", "Ce", "Ce", "Ce", "Ce", "Ce", "Ce", "Ce", "Ce", "Ce", "Ce", "Ce", "Ce", "Ce", "Ce", "Ce", "Ce", "Ce", "Ce", "Ce", "Ce", "Ce", "Ce", "Ce", "Ce", "Ce", "Ce", "Ce"], "positions_angstrom": [[-4.653, -1.872, 5.5], [-7.756, 5.422, 5.5], [-4.653, 5.422, 5.5], [-10.859, -1.872, 5.5], [-7.756, -1.872, 5.5], [-6.204, -3.366, 5.597], [-9.307, 3.929, 5.597], [-6.204, 3.929, 5.597], [-12.41, -3.366, 5.597], [-9.307, -3.366, 5.597], [-10.858, 2.494, 6.101], [-7.756, 2.494, 6.101], [-4.653, 2.494, 6.101], [-10.858, -4.801, 6.101], [-7.756, -4.801, 6.101], [-12.411, 0.162, 7.158], [-9.308, 0.162, 7.158], [-6.205, 0.162, 7.158], [-3.102, 0.162, 7.158], [-9.308, -7.133, 7.158], [-4.653, -1.349, 7.527], [-7.756, 5.945, 7.527], [-13.962, -1.349, 7.527], [-10.859, -1.349, 7.527], [-7.756, -1.349, 7.527], [-6.205, -2.846, 7.847], [-9.308, 4.449, 7.847], [-6.205, 4.449, 7.847], [-12.41, -2.846, 7.847], [-9.308, -2.846, 7.847], [-10.86, 2.131, 8.99], [-7.757, 2.131, 8.99], [-4.654, 2.131, 8.99], [-10.86, -5.164, 8.99], [-7.757, -5.164, 8.99], [-12.411, 0.624, 9.308], [-9.308, 0.624, 9.308], [-6.206, 0.624, 9.308], [-3.103, 0.624, 9.308], [-9.308, -6.671, 9.308], [-4.652, -0.88, 9.644], [-1.549, -0.879, 9.637], [-13.964, -0.872, 9.642], [-10.865, -0.868, 9.65], [-7.757, -0.874, 9.642], [-6.207, -3.196, 10.812], [-9.321, 4.086, 10.79], [-6.202, 4.081, 10.784], [-12.4, -3.196, 10.796], [-9.307, -3.189, 10.801], [-10.871, 2.605, 11.158], [-7.757, 2.599, 11.126], [-4.642, 2.605, 11.133], [-10.854, -4.677, 11.151], [-7.766, -4.674, 11.166], [-12.43, 1.108, 11.498], [-9.315, 1.1, 11.47], [-6.191, 1.087, 11.463], [-3.091, 1.091, 11.463], [-9.319, -6.196, 11.482], [-4.637, -1.234, 12.587], [-7.74, 6.026, 12.544], [-13.963, -1.262, 12.552], [-10.859, -1.187, 12.589], [-7.744, -1.193, 12.575], [-6.206, -2.662, 12.972], [-9.297, 4.589, 12.946], [-6.191, 4.588, 12.957], [-12.4, -2.657, 12.952], [-9.314, -2.628, 12.945], [-10.864, 3.141, 13.254], [-7.747, 3.105, 13.184], [-4.627, 3.12, 13.218], [-10.857, -4.126, 13.253], [-7.779, -4.115, 13.255], [-12.526, 5.274, 15.451], [-15.955, 2.668, 16.228], [-9.06, 7.821, 14.805], [-12.4, 8.016, 15.012], [-15.496, 5.472, 15.396], [-18.545, 5.398, 15.409], [-10.012, 9.966, 16.184], [-15.301, 8.208, 15.14], [-12.393, 0.967, 15.068], [-15.121, 0.523, 14.788], [-6.315, 4.784, 15.547], [-9.261, 5.113, 15.429], [-10.79, 3.147, 17.603], [-13.899, 2.857, 18.038], [-6.159, 6.869, 17.457], [-9.657, 6.273, 17.865], [-12.616, 5.741, 18.152], [-16.111, 5.309, 18.115], [-8.42, 9.515, 18.42], [-12.007, 8.667, 17.662], [-15.16, 8.158, 17.904], [-12.126, 0.433, 17.775], [-10.571, 11.898, 18.536], [-7.592, 3.678, 17.739], [-9.045, 2.76, 20.765], [-12.407, 2.152, 20.765], [-4.391, 6.407, 20.765], [-7.752, 5.799, 20.765], [-11.114, 5.191, 20.765], [-14.475, 4.583, 20.765], [-6.46, 8.839, 20.765], [-9.821, 8.231, 20.765], [-13.182, 7.623, 20.765], [-16.544, 7.015, 20.765], [-8.528, 11.27, 20.765], [-11.889, 10.662, 20.765], [-12.665, 3.975, 23.432], [-16.027, 3.368, 23.432], [-8.011, 7.623, 23.432], [-11.372, 7.015, 23.432], [-14.734, 6.407, 23.432], [-18.095, 5.799, 23.432], [-10.08, 10.054, 23.432], [-13.441, 9.446, 23.432], [-10.597, 1.544, 23.432], [-13.958, 0.936, 23.432], [-5.942, 5.191, 23.432], [-9.304, 4.583, 23.432]]}, "structure_relaxed_by_DFT": {"cell_angstrom": [[-6.206, 7.295, 0.0], [-9.308, -7.295, 0.0], [0.0, 0.0, 28.932]], "elements": ["Ta", "Ta", "Ta", "Ta", "Ta", "C", "C", "C", "C", "C", "Ta", "Ta", "Ta", "Ta", "Ta", "Ta", "Ta", "Ta", "Ta", "Ta", "C", "C", "C", "C", "C", "Ta", "Ta", "Ta", "Ta", "Ta", "Ta", "Ta", "Ta", "Ta", "Ta", "C", "C", "C", "C", "C", "Ta", "Ta", "Ta", "Ta", "Ta", "Ta", "Ta", "Ta", "Ta", "Ta", "C", "C", "C", "C", "C", "Ta", "Ta", "Ta", "Ta", "Ta", "Ta", "Ta", "Ta", "Ta", "Ta", "C", "C", "C", "C", "C", "Ta", "Ta", "Ta", "Ta", "Ta", "Ce", "Ce", "Ce", "Ce", "Ce", "Ce", "Ce", "Ce", "Ce", "Ce", "Ce", "Ce", "Ce", "Ce", "Ce", "Ce", "Ce", "Ce", "Ce", "Ce", "Ce", "Ce", "Ce", "Ce", "Ce", "Ce", "Ce", "Ce", "Ce", "Ce", "Ce", "Ce", "Ce", "Ce", "Ce", "Ce", "Ce", "Ce", "Ce", "Ce", "Ce", "Ce", "Ce", "Ce", "Ce", "Ce", "Ce", "Ce"], "positions_angstrom": [[-4.653, -1.872, 5.5], [-7.756, 5.422, 5.5], [-4.653, 5.422, 5.5], [-10.859, -1.872, 5.5], [-7.756, -1.872, 5.5], [-6.204, -3.366, 5.597], [-9.307, 3.929, 5.597], [-6.204, 3.929, 5.597], [-12.41, -3.366, 5.597], [-9.307, -3.366, 5.597], [-10.858, 2.494, 6.101], [-7.756, 2.494, 6.101], [-4.653, 2.494, 6.101], [-10.858, -4.801, 6.101], [-7.756, -4.801, 6.101], [-12.411, 0.162, 7.158], [-9.308, 0.162, 7.158], [-6.205, 0.162, 7.158], [-3.102, 0.162, 7.158], [-9.308, -7.133, 7.158], [-4.653, -1.349, 7.527], [-7.756, 5.945, 7.527], [-13.962, -1.349, 7.527], [-10.859, -1.349, 7.527], [-7.756, -1.349, 7.527], [-6.205, -2.846, 7.847], [-9.308, 4.449, 7.847], [-6.205, 4.449, 7.847], [-12.41, -2.846, 7.847], [-9.308, -2.846, 7.847], [-10.86, 2.131, 8.99], [-7.757, 2.131, 8.99], [-4.654, 2.131, 8.99], [-10.86, -5.164, 8.99], [-7.757, -5.164, 8.99], [-12.411, 0.624, 9.308], [-9.308, 0.624, 9.308], [-6.206, 0.624, 9.308], [-3.103, 0.624, 9.308], [-9.308, -6.671, 9.308], [-4.653, -0.885, 9.622], [-1.551, -0.885, 9.615], [-13.964, -0.879, 9.62], [-10.862, -0.877, 9.625], [-7.758, -0.879, 9.617], [-6.207, -3.19, 10.799], [-9.319, 4.094, 10.786], [-6.195, 4.088, 10.773], [-12.403, -3.197, 10.786], [-9.311, -3.191, 10.779], [-10.87, 2.599, 11.124], [-7.752, 2.598, 11.09], [-4.64, 2.594, 11.104], [-10.861, -4.69, 11.116], [-7.77, -4.684, 11.122], [-12.432, 1.101, 11.469], [-9.313, 1.1, 11.462], [-6.193, 1.083, 11.454], [-3.1, 1.077, 11.447], [-9.324, -6.207, 11.452], [-4.65, -1.235, 12.609], [-7.744, 6.042, 12.527], [-13.953, -1.237, 12.566], [-10.876, -1.171, 12.568], [-7.752, -1.199, 12.547], [-6.209, -2.67, 12.961], [-9.31, 4.601, 12.94], [-6.186, 4.599, 12.911], [-12.402, -2.66, 12.929], [-9.328, -2.64, 12.888], [-10.873, 3.126, 13.219], [-7.746, 3.12, 13.163], [-4.636, 3.123, 13.196], [-10.858, -4.132, 13.206], [-7.78, -4.126, 13.217], [-12.623, 5.282, 15.492], [-15.741, 2.852, 16.024], [-9.171, 7.803, 14.772], [-12.505, 8.122, 14.937], [-15.39, 5.51, 15.282], [-18.451, 5.259, 15.443], [-9.855, 10.041, 16.046], [-15.322, 8.284, 15.168], [-12.626, 1.024, 15.008], [-15.292, 0.495, 14.789], [-6.338, 4.809, 15.489], [-9.084, 4.787, 15.535], [-10.936, 3.15, 17.857], [-14.154, 2.65, 18.21], [-6.217, 6.918, 18.114], [-9.688, 6.298, 18.011], [-12.864, 5.69, 18.204], [-16.458, 5.098, 18.337], [-8.307, 9.293, 18.286], [-11.758, 8.72, 17.906], [-14.942, 8.215, 17.969], [-11.99, 0.263, 18.007], [-10.678, 11.782, 18.332], [-7.654, 3.705, 18.117], [-8.748, 2.897, 20.756], [-12.11, 2.289, 20.756], [-4.094, 6.544, 20.756], [-7.455, 5.936, 20.756], [-10.817, 5.328, 20.756], [-14.178, 4.72, 20.756], [-6.162, 8.976, 20.756], [-9.524, 8.368, 20.756], [-12.885, 7.76, 20.756], [-16.247, 7.152, 20.756], [-8.231, 11.407, 20.756], [-11.592, 10.799, 20.756], [-12.368, 4.112, 23.424], [-15.73, 3.504, 23.424], [-7.714, 7.76, 23.424], [-11.075, 7.152, 23.424], [-14.437, 6.544, 23.424], [-17.798, 5.936, 23.424], [-9.782, 10.191, 23.424], [-13.144, 9.584, 23.424], [-10.3, 1.681, 23.424], [-13.661, 1.073, 23.424], [-5.645, 5.328, 23.424], [-9.007, 4.72, 23.424]]}, "work_of_adhesion_is_capped": "The calculated work to part is larger than the metal's own work of cohesion, so the work of adhesion is the latter. The work to part is the interface's, and a margin of under about 0.1 J/m² doesn't settle which would break first.", "notes_on_the_results": {"warnings": ["The first layer's atoms have moved sideways against one another by 1.1 Å in rms, so that layer has turned or rearranged under the rest of the film, and the results are for that structure. In PET-MAD this placing takes 3.24 J/m² to part, against a median of 3.22 for all 16.", "Relaxed from where they part, the two sides would give 3.49 J/m². The work to part is less, since a side lies lower when it's relaxed as it was first made."]}, "run_times": ["search of a film's placings with PET-MAD (123 atoms): 168 s on 16 vCPUs (AMD EPYC).", "r²SCAN+rVV10 relaxation of a slab, 15 runs (48 to 123 atoms): 3,660 to 6,100 s each on 16 vCPUs (AMD EPYC, Intel Xeon).", "r²SCAN+rVV10 relaxation of a slab, 2 runs (75 atoms): 101 to 184 s each on 16 vCPUs (AMD EPYC, Intel Xeon)."]}